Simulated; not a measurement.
{"property": "core-level binding energies and their shifts (XPS)", "surface": "Si(100)-(2×1), with one OH and one H on each dimer, and every OH on the same side of the row", "species": "iPrOH (isopropanol), adsorbed whole. No atom of it is within bonding distance of the surface. It donates 1 hydrogen bond and accepts 1 hydrogen bond.", "structure_from": "r²SCAN+rVV10 in our DFT code relaxed it, after a search with a learned potential. It's the lowest structure found in which the adsorbate stays whole, and its reactions, which may lead lower, weren't searched for. In that functional it lies at -0.85 eV from the clean slab and the free adsorbate.", "series": ["Core levels after adsorption of water and the alcohols, ROH, on Si(100)-(2×1), with one OH and one H on each dimer, and every OH on the same side of the row, changing the group R", "Core levels after adsorption of iPrOH on the hydroxylated (100) faces of Si and Ge, changing the share of Ge", "Core levels after adsorption of iPrOH on Si(100), changing how the surface is ended"], "slab": "The slab was cut from the bulk crystal, with 7 atomic layers and an H-capped back. The lowest 2 layers and their H are held. The best arrangements from annealing with the learned potential PET-MAD-S were at most 0.01 eV lower in DFT. Here its cell has 56 Si, 32 H, 5 O and 3 C in all, on 1.18 nm², which makes 0.85 of the added species per nm². The clean face is metastable, as a rearranged form of a slab of 84 atoms lies about 0.8 eV lower in r²SCAN+rVV10.", "definition": "A binding energy is the energy that takes one electron out of that atom's core shell, with the other electrons relaxed and the nuclei held, as in the main line of an X-ray photoelectron spectrum (XPS). It counts from the clean face's vacuum level, with the substrate's own lines held where they are on the clean face, as spectra are aligned in practice. A measured spectrum counts from the sample's Fermi level, and so lies several eV lower, so it's the distances between the lines here, the substrate's included, that compare with one. A shift is this line less the other, so that a positive one is a higher binding energy. Its initial-state part is the change in the depth of the shell's Kohn–Sham level without a hole, and its final-state part is the rest, which is negative where the hole is better screened. Satellites, multiplets and vibrations are left out.", "method": "Plane-wave PAW DFT in VASP 6.6.1, in r²SCAN, HSE06 and PBEsol, all on that one structure, with a cutoff of 450 eV, real-space projectors, Gaussian smearing of 0.05 eV, a shifted 2×2 mesh, and the Coulomb kernel cut off across the vacuum. The PAW files are Si_GW, H, O and C. Each energy is the difference of two self-consistent total energies, with and without the hole (ΔSCF). The hole is spherical and has no spin, and the rest of the core is frozen. The runs have no spin. The electron leaves the slab. Our own classical correction turns the thin slab, with a hole in every cell, into a thick solid with one hole. It treats the hole as a charge in a layered dielectric (after Komsa and Pasquarello, Phys. Rev. Lett. 110, 095505, 2013), whose permittivity is the slab's own answer to a field in r²SCAN. With a hole the bands' fillings are held, with few or no empty bands, so VASP's warnings of too few bands and of their order are expected. The energy is minimised until a step gains under 3 meV, or for at most 16 steps (twice, if those still gain over 30), in PBEsol from the ground state's orbitals, and then in each other functional from the last one's. That aims at the state which grows out of the ground state, though where the hole pulls an empty level down, electrons can drift into it. HSE06 took one point of that mesh, plus r²SCAN's change from there to the whole mesh. Charges are Bader's, from critic2, and count the hole's own. They're only a rough guide to a shift, since a hole makes its atom's basin swell, and the border between two atoms of one element moves easily. So a species' gain of Bader electrons overstates what the hole draws from the slab, most of all where its atom is bonded to the surface. A bond here is a distance within about 0.4 Å of the sum of two covalent radii.", "scale": "The calculation gives only differences, so each functional is made to match one measured line of each element, which no shift depends on: O 1s at 539.9 eV in H2O gas (as given by Ozaki et al., 2016); C 1s at 290.84 eV in CH4 gas (as given by Wang and Chong, 2025); Si 2p3/2 at 107.1 eV in SiH4 gas (our estimate from the 107.3 eV that Ozaki et al., 2016 give for Si 2p, which we take for the doublet's centre).", "known_errors": "Our lab check was on bare and ended faces of Si, Ge, diamond and SiC, small organic molecules on Si and Ge, and bare III–V faces. r²SCAN missed 31 measured shifts between two lines of one element in one sample by 0.12 eV on average, or 25% of their mean size (HSE06 by 0.12 eV and PBEsol by 0.14 eV), and by 0.6 at most, and had the right sign in 24 of the 25 of 0.2 eV or more. It missed 6 distances between lines of unlike elements by 0.17 eV on average, or 0.06% (HSE06 by 0.16 eV and PBEsol by 0.24 eV), and by 0.3 at most. In a change of those from one species or surface to another it missed by 0.23 eV, or 25% of the changes' mean size. That met our own marks. On the molecules by which we chose the PAW files, r²SCAN's shifts differed on average from those of all-electron PySCF, whose whole core relaxes, by 0.03 eV for O (2%; 8 molecules; 0.05 eV in the final-state part alone), 0.05 eV for C (1%; 10 molecules; 0.03 eV in the final-state part alone) and 0.18 eV for Si (7%; 6 molecules; 0.11 eV in the final-state part alone). In tests on a few insulators and semiconductors, a line moved by 0.03 eV on average and 0.16 at most with the holes twice as far apart, at the same coverage (21 holes, in PBEsol); by 0.03 eV on average and 0.10 at most with a thicker slab (9 holes, in PBEsol); by 0.01 eV on average and 0.08 at most with a finer k-mesh (15 holes, in PBEsol); by 0.03 eV on average and 0.13 at most with a cutoff of 600 eV and exact projectors (9 holes, in r²SCAN). No shift of a surface species from a free molecule was checked against measurements, and such a one also has the error of the face's vacuum level. The lines are for this coverage, and include the field of the species in the other cells. In three PBEsol tests outside metals, a quarter of the coverage moved a line by 0.14 to 0.37 eV, or 14 to 27% of the species' change to the vacuum level. A line also depends on its structure: bonds 0.02 Å shorter moved one molecule's Hf 4f by 0.22 eV.", "substrate": {"about": "Its own lines are of a hole on one atom near the clean slab's middle, which is only 6 Å under its outermost atoms, moved by their initial-state shifts to the mean of that element's atoms there.", "binding_energy_eV": {"Si 2p3/2": {"r²SCAN": 103.57, "HSE06": 103.68, "PBEsol": 103.71}}, "standard_deviation_of_those_atoms'_levels_in_r²SCAN_eV": {"Si": 0.15}, "electronic_permittivity_in_the_slab's_middle_in_r²SCAN": 11.3, "change_of_the_vacuum_level_from_the_clean_face's_in_r²SCAN_eV": 0.06}, "lines": [{"line": "O 1s", "atom": "O1", "which_is": "O in iPrOH (which has no bond to the surface), bonded to H and C", "atoms_like_it_with_itself": 1, "bond_lengths_ang": {"H": [0.98], "C": [1.44]}, "hydrogen_bonds": ["accepted from O, 1.64 Å from the H", "donated to O, 1.80 Å from the H"], "height_over_the_clean_face's_outermost_heavy_atom_ang": 1.4, "binding_energy_eV": {"r²SCAN": 536.99, "HSE06": 536.99, "PBEsol": 537.03}, "shifts": [{"from": "free iPrOH's O bonded to H and C", "eV": {"r²SCAN": -1.5, "HSE06": -1.51, "PBEsol": -1.53}, "initial-state_part_in_r²SCAN_eV": 0.26, "final-state_part_in_r²SCAN_eV": -1.76}], "in_r²SCAN": {"bader_charge_without_and_with_the_hole_e": [-1.23, -0.73], "species'_gain_of_bader_electrons_with_the_hole": 0.12, "correction_for_the_hole's_images_already_included_eV": 3.09}}, {"line": "C 1s", "atom": "C2", "which_is": "C in iPrOH (which has no bond to the surface), bonded to H, O and 2 C", "atoms_like_it_with_itself": 1, "bond_lengths_ang": {"H": [1.1], "O": [1.44], "C": [1.51, 1.52]}, "height_over_the_clean_face's_outermost_heavy_atom_ang": 1.6, "binding_energy_eV": {"r²SCAN": 290.94, "HSE06": 291.0, "PBEsol": 290.94}, "shifts": [{"from": "free iPrOH's C bonded to H, O and 2 C", "eV": {"r²SCAN": -1.31, "HSE06": -1.3, "PBEsol": -1.36}, "initial-state_part_in_r²SCAN_eV": 0.1, "final-state_part_in_r²SCAN_eV": -1.41}], "in_r²SCAN": {"bader_charge_without_and_with_the_hole_e": [0.51, -0.6], "species'_gain_of_bader_electrons_with_the_hole": 0.08, "correction_for_the_hole's_images_already_included_eV": 3.16}}, {"line": "C 1s", "atom": "C3", "which_is": "C in iPrOH (which has no bond to the surface), bonded to 3 H and C", "atoms_like_it_with_itself": 2, "bond_lengths_ang": {"H": [1.09, 1.09, 1.09], "C": [1.51]}, "height_over_the_clean_face's_outermost_heavy_atom_ang": 2.3, "binding_energy_eV": {"r²SCAN": 289.37, "HSE06": 289.39, "PBEsol": 289.36}, "shifts": [{"from": "free iPrOH's C bonded to 3 H and C (the mean of 2 such atoms, at 290.64 eV in r²SCAN, which lie from 290.56 to 290.73)", "eV": {"r²SCAN": -1.27, "HSE06": -1.27, "PBEsol": -1.31}, "initial-state_part_in_r²SCAN_eV": -0.03, "final-state_part_in_r²SCAN_eV": -1.24}], "in_r²SCAN": {"bader_charge_without_and_with_the_hole_e": [0.07, -1.14], "species'_gain_of_bader_electrons_with_the_hole": 0.06, "range_of_the_like_atoms'_initial-state_shifts_from_this_one_eV": [0.0, 0.07], "correction_for_the_hole's_images_already_included_eV": 3.28}}], "agreement_of_the_functionals": {"shifts_whose_sign_they_agree_on": 3, "shifts_whose_sign_they_disagree_on": 0, "their_mean_span": "0.04 eV, or 3% of the shifts' mean size"}, "clean_face's_top_atoms'_binding_energies_in_r²SCAN_eV": ["O bonded to H and Si, 0.0 Å deep: 536.60"], "structure": {"about": "In Å, with z along the outward normal. The atoms with lines are numbered, and the rest of the species and the slab's nearest atoms follow.", "cell_ang": [[10.872, 0.0, 0.0], [0.0, 10.872, 0.0], [0.0, 0.0, 24.0]], "atoms": ["O1 0.00 0.00 0.00", "C2 -1.00 1.03 0.11", "C3 -2.19 0.41 0.81", "C -0.43 2.22 0.87", "H -0.13 1.91 1.87", "H 0.43 2.63 0.35", "H -1.18 3.01 0.95", "H -1.29 1.35 -0.90", "H -2.57 -0.43 0.24", "H -1.90 0.07 1.80", "H -2.99 1.15 0.91", "H 0.78 0.39 -0.43", "H -0.59 -1.26 -0.87", "O 2.06 1.12 -1.46", "H 2.65 1.82 -1.14", "H -3.74 1.19 -1.59", "O -1.02 -1.95 -1.45", "H -0.97 3.93 -1.59", "Si 2.42 0.58 -3.01", "Si -4.07 1.55 -3.00", "H -2.88 -3.68 -1.08"]}, "run_times": ["the ground state of a slab in VASP, in PBEsol and then r²SCAN, with its answer to a field (96 atoms): 587 s on 16 vCPUs (AMD EPYC).", "the ground state of a slab in VASP, in PBEsol and then r²SCAN and then HSE06 (96 atoms): 694 s on 16 vCPUs (AMD EPYC).", "a core hole of a slab in VASP, in PBEsol and then r²SCAN, 3 runs (96 atoms): 268 to 331 s each on 16 vCPUs (AMD EPYC, Intel Xeon).", "a core hole of a slab in VASP, in PBEsol and then r²SCAN and then HSE06, 3 runs (96 atoms): 351 to 474 s each on 16 vCPUs (AMD EPYC, Intel Xeon)."]}